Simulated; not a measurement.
{"formula": "Hf3CoSi3", "space_group": "C2/m", "property": "altermagnetism and spin splitting", "method": {"name": "r²SCAN", "program": "dft", "known_error": "Its classing of a given order agreed with a second analysis for all 137 antiferromagnets in our tests, so it is as sure as the calculated order and structure."}, "notes": ["The values leave out spin–orbit coupling.", "The remaining notes are on the crystal's structure and ground state.", "r²SCAN can give a metal moments that are too large, or that the real one lacks, and can choose the wrong order."], "structure": {"cell": {"a": 9.77, "b": 3.821, "c": 12.697, "beta": 110.49}, "sites": [["Hf", "4i", 0.0221, 0, 0.3787], ["Hf", "4i", 0.1055, 0, 0.9191], ["Hf", "4i", 0.2471, 0, 0.2261], ["Co", "4i", 0.2598, 0, 0.5896], ["Si", "4i", 0.3663, 0, 0.4524], ["Si", "4i", 0.3848, 0, 0.9248], ["Si", "4i", 0.46, 0, 0.7618]], "relaxed_in": "r²SCAN", "starting_structure": "a calculated one from the Alexandria database"}, "values": {"is_altermagnet": false, "largest_spin_moment_within_a_sphere_μB": 0.8}, "ground_state": {"method": "r²SCAN", "program": "dft", "energy_above_hull_meV_per_atom": 0, "magnetic_order": "antiferromagnetic"}, "notes_on_the_results": {"notes": ["In the calculated order, spins are parallel out to 3.82 Å, and opposed in all of the Co–Co pairs at 4.78 Å and in all at 5.25 Å. The real crystal's pattern can be another.", "It isn't an altermagnet, since a translation takes one spin's atoms to the other's, which makes the two spins' bands the same at every k-point. None of the orders that were searched is one."]}}